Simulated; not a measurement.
{"formula": "La2MgRh2", "space_group": "P4/mbm", "property": "plasma frequency and Fermi velocity", "method": {"name": "r²SCAN", "program": "The DFT code and BoltzTraP2 26.3.1", "known_error": "In our tests on 28 metals, its plasma frequencies missed the measured ones by 13% in the median and were mostly too high, most of all in the magnets Fe and FeSn, at 1.7 and 2.6 times the measured."}, "notes": ["BoltzTraP2 interpolated the bands from 1485 irreducible k-points. The sums over the Fermi surface are at 300 K, without spin–orbit coupling. The plasma frequency is Drude's, unscreened. All electrons are taken to have one mean free path λ, which isn't calculated. Correlations that make electrons heavier are left out."], "structure": {"cell": {"a": 7.787, "c": 3.885}, "sites": [["La", "4g", 0.1608, 0.6608, 0], ["Mg", "2b", 0, 0, 0.5], ["Rh", "4h", 0.3518, 0.8518, 0.5]], "relaxed_in": "r²SCAN", "starting_structure": "a calculated one from the Alexandria database"}, "values": {"plasma_frequency_eV": 2.28, "rms_fermi_velocity_1e5_m_per_s": 4.49, "resistivity_times_mean_free_path_1e-16_ohm_m2": 45.7, "lowest_plasma_frequency_eV": 1.57, "highest_plasma_frequency_eV": 2.56, "resistivity_times_mean_free_path_along_best_axis_1e-16_ohm_m2": 37.5, "resistivity_times_mean_free_path_along_worst_axis_1e-16_ohm_m2": 81.0}, "ground_state": {"method": "r²SCAN", "program": "dft", "energy_above_hull_meV_per_atom": 69, "magnetic_order": "none"}, "notes_on_the_results": {"notes": ["The plasma frequency is 2.56 eV in the ab plane and 1.57 along c, with a root mean square of 2.28. On their own k-mesh, these sums have 0.23 states per eV and atom at the Fermi level.", "The resistivity times λ is 37.5 × 10⁻¹⁶ Ω m² in the ab plane and 81.0 along c, with a harmonic mean of 45.7."]}, "run_times": {"this_property": ["r²SCAN single point with band energies (10 atoms, 180 k-points, bands at 42 k-points): 28 s on 4 vCPUs (Intel Xeon).", "r²SCAN single point with band energies, 9 runs (10 atoms, 180 k-points): from 10 s (bands at 100 k-points) to 34 s (bands at 742 k-points) on 16 vCPUs, summing to 2.6 min.", "BoltzTraP2, band interpolation and Boltzmann transport, 5 runs (10 atoms, 6 bands): from 2 s (42 irreducible k-points) to 16 s (1,485 irreducible k-points) on 4 vCPUs (Intel Xeon), summing to 29 s.", "Together these used 45 vCPU-minutes."]}}